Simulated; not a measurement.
{"material": "amorphous SiO₂/largely crystalline HfO₂ with an oxide layer of 75% Ca and 25% Ra", "family": "dipole layers between amorphous silica and largely crystalline hafnia", "design": {"dopant": "Ca", "codopant": "Ra", "share": 25}, "added_cations_1e14_per_cm2": {"Ca": 5.44, "Ra": 1.81}, "method": "Learned potentials made this structure. NEP89 quenched the two films, and PET-MAD relaxed them, and then, with every mass set to 25 u, melted the middle of the stack at 5000 K, held it at 3200 K for 4.5 ps, cooled it to 1400 K in 9 ps and then to 100 K, and relaxed it. r²SCAN at 500 eV (PAW, Γ point, dipole correction) then relaxed it for up to 12 steps, towards 0.12 eV/Å. Atoms tagged 0 stayed where the potentials put them, and those tagged 2 moved as one body. The undoped stacks' and crystalline oxides' values were calculated beforehand in the DFT code, with the same PAW files. A threshold shift is the vacuum step of a blank, which is the same stack with a layer of HfO₂, less this stack's.", "check_against_measurements": "This method missed its check: for six elements, differences between mean shifts were 0.32 V off, where 0.25 was allowed and predicting no change gives 0.44. That supports a large change's direction, and not its size. The other quantities are unchecked. No measured shift was compared for Ca. No measured shift was compared for Ra.", "limits": "There is no silicon channel, gate metal or fixed charge, and the layer was put at the interface by hand. The potentials have no explicit long-range electrostatics. PET-MAD's energies favour large dipoles more than r²SCAN's do, so it probably exaggerates differences between layers. The slab's free faces can set its gap. The melt's height is fixed by an assumed volume for each oxide, which the added thickness mostly repeats.", "note": "This is one small glass. Its step scatters from glass to glass by 0.6 to 1.2 V, depending on the layer, so only the mean of many is a prediction. A state's shares are as the DFT code divides it among the atoms, and another division would give other shares.", "zero_of_the_shifts": "The blank only adds HfO₂ to HfO₂, which should shift nothing, yet its vacuum step lies 0.26 ± 0.05 V from that of the stack with no layer, for an unknown cause. So the zero of these shifts is unsure by about that much, and those from the blank were mostly more negative than the measured ones.", "threshold_shift_of_all_cells_V": {"mean": -1.107, "standard_error": 0.083, "cells": 127, "mean_from_the_stack_with_no_layer": -0.846}, "r2SCAN": {"vacuum_step_hafnia_less_silica_eV": 0.755, "slab_gap_eV": 3.394, "highest_filled_state_shares": {"Si": 0.0, "O": 0.95, "Hf": 0.05, "Ca": 0.0, "Ra": 0.0}, "lowest_empty_state_shares": {"Si": 0.18, "O": 0.68, "Hf": 0.01, "Ca": 0.11, "Ra": 0.01}, "threshold_shift_V": -2.36, "largest_force_left_eV_per_angstrom": 0.119, "dopants": {"Ca": {"effective_coordination_number": 4.08, "oxygen_bond_angstrom": 2.3, "share_of_its_oxygens_on_Si": 0.4, "share_of_its_oxygens_on_Hf": 0.6}, "Ra": {"effective_coordination_number": 6.56, "oxygen_bond_angstrom": 2.833, "share_of_its_oxygens_on_Si": 0.13, "share_of_its_oxygens_on_Hf": 0.87}}, "Si_O_Si_bridges": 44, "oxygens_on_one_Si": 8, "O_O_bonds": 0}, "structure_from_the_learned_potentials": {"cell_angstrom": [10.5, 10.5, 29.0], "elements": "Si Si O O Si O O Si O Si Si Si O O O O Si Si O O O O Si O O O O O Si O Si O O O O O Si O Si O Si O O O O O O O O O Si O Si Si Si Si O Si O O O O O Si Si O O O O O O Si O Hf O Hf O O O O O O O O O Hf O Hf Hf O O O O O O Hf Hf O Hf Hf O O O O O O Hf Hf O Hf Hf Hf O O Hf O Hf O O Hf O Hf O O Hf Hf O Hf O O O O O O Hf O O O O Hf O Hf O O Ca O Ca O O O O Ra Ca O Ra Ca Ca Ca O O", "tags": "0110000100011010001011010101101001010110101110000001011100011110110101012221211111212112122112121111211222211121222122222222121122211122112211111111111111111111", "positions_angstrom": [[4.136, 7.156, 6.348], [9.368, 0.056, 13.992], [7.629, 1.897, 10.628], [8.192, 3.64, 8.667], [0.783, 10.255, 6.0], [3.46, 0.611, 9.032], [5.888, 6.121, 8.567], [4.868, 6.068, 11.685], [10.328, 5.417, 7.945], [1.398, 2.364, 6.494], [1.23, 7.497, 5.919], [7.99, 5.62, 12.253], [7.977, 9.512, 10.681], [1.045, 3.868, 6.07], [2.323, 3.226, 10.068], [9.166, 0.664, 8.865], [3.33, 0.616, 7.425], [4.938, 7.411, 8.964], [8.504, 4.44, 11.199], [4.761, 0.127, 6.886], [4.631, 2.245, 13.182], [6.357, 5.617, 12.147], [5.347, 4.935, 7.545], [3.36, 0.529, 11.615], [4.253, 4.158, 8.454], [9.983, 0.233, 20.215], [7.31, 9.97, 7.101], [1.157, 6.61, 10.092], [8.986, 8.239, 10.676], [4.71, 5.647, 6.229], [8.485, 3.184, 10.181], [0.608, 2.029, 7.875], [0.932, 1.259, 5.365], [1.04, 0.632, 10.151], [3.703, 7.352, 7.907], [4.045, 4.868, 11.02], [5.804, 9.42, 7.17], [4.857, 2.456, 10.496], [2.523, 6.508, 13.534], [8.168, 1.87, 6.72], [0.027, 1.496, 9.262], [9.794, 10.191, 6.597], [9.187, 1.249, 15.072], [6.023, 0.416, 11.823], [2.405, 8.999, 10.299], [0.265, 6.257, 5.476], [1.03, 7.616, 7.549], [5.348, 8.243, 6.101], [2.071, 10.156, 7.019], [5.714, 8.797, 8.673], [7.937, 3.423, 7.093], [10.069, 2.735, 10.229], [8.584, 0.428, 7.344], [2.56, 0.12, 10.245], [3.846, 3.633, 9.952], [1.362, 7.994, 11.004], [6.418, 3.913, 6.916], [10.377, 4.962, 6.383], [2.784, 7.264, 5.492], [4.748, 7.288, 10.588], [10.445, 8.717, 11.235], [8.548, 5.241, 13.697], [1.808, 5.116, 13.292], [0.256, 6.779, 8.714], [4.763, 1.487, 11.802], [8.473, 7.038, 11.627], [2.973, 2.084, 6.795], [9.405, 7.581, 9.217], [0.846, 8.879, 5.149], [1.96, 7.644, 12.441], [8.918, 4.305, 6.138], [7.607, 0.443, 11.42], [3.476, 0.372, 23.787], [10.096, 7.37, 22.323], [5.962, 2.12, 22.023], [8.524, 5.894, 19.698], [5.96, 5.62, 22.03], [7.48, 7.756, 19.352], [5.828, 8.633, 15.599], [5.242, 4.175, 15.551], [2.195, 5.599, 18.99], [8.442, 9.266, 14.307], [0.711, 9.118, 22.031], [8.295, 9.597, 17.238], [0.709, 5.621, 22.037], [9.265, 5.313, 15.804], [6.656, 2.554, 17.904], [2.183, 2.121, 23.415], [4.877, 10.357, 16.415], [8.725, 3.869, 23.792], [8.686, 2.126, 21.828], [4.899, 0.382, 20.235], [2.534, 7.305, 14.925], [3.439, 2.127, 21.831], [9.404, 5.561, 17.924], [10.096, 3.87, 22.32], [0.568, 0.989, 18.756], [4.72, 5.594, 17.663], [8.037, 1.606, 16.695], [3.646, 1.797, 19.472], [5.961, 9.119, 22.028], [7.28, 6.204, 16.259], [9.923, 4.221, 20.083], [3.437, 9.118, 21.835], [3.474, 3.87, 23.79], [8.683, 5.619, 21.835], [2.182, 5.619, 23.42], [8.968, 9.199, 19.224], [4.053, 1.408, 17.592], [0.643, 4.449, 18.434], [2.182, 9.118, 23.418], [7.793, 8.263, 15.875], [8.725, 0.373, 23.782], [8.723, 7.37, 23.793], [7.431, 9.118, 23.416], [0.52, 4.405, 16.369], [10.099, 0.37, 22.315], [6.284, 3.869, 23.841], [3.434, 5.619, 21.833], [7.433, 2.121, 23.412], [3.474, 7.369, 23.788], [4.849, 0.371, 22.317], [6.286, 0.372, 23.841], [1.034, 3.868, 23.847], [4.138, 5.512, 19.505], [7.431, 5.619, 23.418], [4.773, 9.168, 18.059], [6.435, 4.431, 17.219], [1.036, 0.371, 23.841], [1.033, 7.372, 23.851], [6.283, 7.37, 23.844], [9.404, 1.952, 18.141], [4.499, 3.657, 20.094], [2.209, 0.479, 19.787], [4.845, 3.87, 22.316], [8.685, 9.116, 21.833], [1.739, 2.73, 18.526], [9.979, 7.506, 20.102], [0.711, 2.122, 22.028], [4.846, 7.368, 22.317], [6.327, 1.045, 15.682], [5.879, 9.107, 19.648], [7.401, 10.403, 19.581], [0.444, 10.127, 13.989], [2.575, 9.764, 13.469], [9.666, 7.257, 15.691], [1.031, 4.351, 11.34], [4.151, 6.468, 13.104], [4.758, 7.348, 20.204], [0.395, 9.669, 17.942], [3.239, 10.426, 15.364], [2.153, 8.408, 19.636], [6.524, 2.938, 14.236], [8.02, 3.592, 16.0], [2.895, 2.902, 15.494], [4.841, 6.607, 15.6], [7.586, 2.2, 19.873], [0.802, 8.717, 15.838], [6.898, 4.919, 19.216], [8.712, 0.664, 12.579]]}, "structure_after_r2SCAN": {"cell_angstrom": [10.5, 10.5, 29.0], "elements": "Si Si O O Si O O Si O Si Si Si O O O O Si Si O O O O Si O O O O O Si O Si O O O O O Si O Si O Si O O O O O O O O O Si O Si Si Si Si O Si O O O O O Si Si O O O O O O Si O Hf O Hf O O O O O O O O O Hf O Hf Hf O O O O O O Hf Hf O Hf Hf O O O O O O Hf Hf O Hf Hf Hf O O Hf O Hf O O Hf O Hf O O Hf Hf O Hf O O O O O O Hf O O O O Hf O Hf O O Ca O Ca O O O O Ra Ca O Ra Ca Ca Ca O O", "tags": "0110000100011010001011010101101001010110101110000001011100011110110101012221211111212112122112121111211222211121222122222222121122211122112211111111111111111111", "positions_angstrom": [[4.136, 7.156, 6.348], [9.253, 0.113, 13.941], [7.571, 1.92, 10.566], [8.192, 3.64, 8.667], [0.783, 10.255, 6.0], [3.46, 0.611, 9.032], [5.888, 6.121, 8.567], [4.787, 6.068, 11.676], [10.328, 5.417, 7.945], [1.398, 2.364, 6.494], [1.23, 7.497, 5.919], [7.904, 5.662, 12.183], [7.934, 9.56, 10.638], [1.045, 3.868, 6.07], [2.264, 3.235, 9.999], [9.166, 0.664, 8.865], [3.33, 0.616, 7.425], [4.938, 7.411, 8.964], [8.474, 4.461, 11.181], [4.761, 0.127, 6.886], [4.432, 2.258, 13.144], [6.272, 5.556, 12.071], [5.347, 4.935, 7.545], [3.332, 0.461, 11.586], [4.253, 4.158, 8.454], [9.679, 0.405, 20.127], [7.31, 9.97, 7.101], [1.122, 6.597, 10.096], [8.927, 8.274, 10.622], [4.71, 5.647, 6.229], [8.463, 3.194, 10.186], [0.608, 2.029, 7.875], [0.932, 1.259, 5.365], [1.028, 0.638, 10.145], [3.703, 7.352, 7.907], [3.936, 4.888, 10.998], [5.804, 9.42, 7.17], [4.787, 2.461, 10.491], [2.467, 6.572, 13.51], [8.168, 1.87, 6.72], [0.018, 1.51, 9.27], [9.794, 10.191, 6.597], [9.088, 1.3, 15.023], [5.987, 0.468, 11.824], [2.325, 8.976, 10.186], [0.265, 6.257, 5.476], [1.03, 7.616, 7.549], [5.348, 8.243, 6.101], [2.071, 10.156, 7.019], [5.714, 8.797, 8.673], [7.937, 3.423, 7.093], [10.045, 2.74, 10.234], [8.584, 0.428, 7.344], [2.535, 0.088, 10.219], [3.79, 3.636, 9.94], [1.311, 8.006, 10.979], [6.418, 3.913, 6.916], [10.377, 4.962, 6.383], [2.784, 7.264, 5.492], [4.714, 7.29, 10.572], [10.383, 8.693, 11.229], [8.466, 5.391, 13.634], [1.745, 5.184, 13.273], [0.256, 6.779, 8.714], [4.683, 1.484, 11.8], [8.307, 7.071, 11.49], [2.973, 2.084, 6.795], [9.406, 7.617, 9.168], [0.846, 8.879, 5.149], [1.956, 7.701, 12.392], [8.918, 4.305, 6.138], [7.564, 0.488, 11.4], [3.168, 0.532, 23.715], [9.788, 7.53, 22.251], [5.654, 2.281, 21.951], [8.26, 6.044, 19.647], [5.652, 5.78, 21.958], [7.19, 7.891, 19.276], [5.612, 8.815, 15.477], [4.984, 4.358, 15.554], [1.88, 5.734, 18.879], [8.232, 9.38, 14.178], [0.403, 9.278, 21.959], [8.014, 9.764, 17.149], [0.401, 5.781, 21.964], [9.038, 5.477, 15.762], [6.445, 2.666, 17.78], [1.875, 2.281, 23.343], [4.686, 10.547, 16.366], [8.417, 4.029, 23.72], [8.378, 2.286, 21.756], [4.603, 0.532, 20.153], [2.43, 7.412, 14.872], [3.131, 2.288, 21.759], [9.116, 5.676, 17.854], [9.788, 4.03, 22.248], [0.294, 1.128, 18.678], [4.534, 5.736, 17.696], [7.847, 1.754, 16.585], [3.363, 1.946, 19.411], [5.653, 9.279, 21.956], [7.035, 6.37, 16.178], [9.665, 4.37, 20.027], [3.129, 9.278, 21.762], [3.166, 4.03, 23.718], [8.375, 5.779, 21.763], [1.874, 5.779, 23.348], [8.673, 9.351, 19.166], [3.874, 1.576, 17.546], [0.35, 4.556, 18.362], [1.874, 9.279, 23.346], [7.563, 8.427, 15.784], [8.417, 0.533, 23.71], [8.415, 7.53, 23.721], [7.123, 9.279, 23.344], [0.278, 4.577, 16.288], [9.791, 0.531, 22.243], [5.976, 4.029, 23.769], [3.126, 5.779, 21.761], [7.125, 2.281, 23.34], [3.166, 7.529, 23.716], [4.541, 0.531, 22.245], [5.978, 0.532, 23.769], [0.726, 4.029, 23.775], [3.791, 5.667, 19.477], [7.123, 5.779, 23.346], [4.566, 9.297, 17.944], [6.22, 4.567, 17.191], [0.728, 0.531, 23.769], [0.725, 7.532, 23.779], [5.975, 7.531, 23.772], [9.194, 2.194, 18.035], [4.199, 3.815, 20.022], [1.912, 0.655, 19.715], [4.537, 4.03, 22.244], [8.377, 9.276, 21.761], [1.49, 2.869, 18.396], [9.676, 7.662, 20.034], [0.403, 2.282, 21.956], [4.538, 7.528, 22.245], [6.152, 1.201, 15.556], [5.58, 9.248, 19.59], [7.107, 10.545, 19.497], [0.302, 10.112, 13.937], [2.474, 9.809, 13.522], [9.448, 7.423, 15.663], [1.025, 4.334, 11.365], [4.093, 6.496, 13.085], [4.445, 7.504, 20.129], [0.094, 9.828, 17.861], [2.996, 10.533, 15.404], [1.815, 8.55, 19.597], [6.194, 3.139, 14.23], [7.79, 3.735, 15.882], [2.61, 3.072, 15.597], [4.648, 6.794, 15.698], [7.322, 2.378, 19.783], [0.626, 8.823, 15.852], [6.711, 4.953, 19.188], [8.715, 0.747, 12.49]]}, "run_times": ["melt and quench of 2 cells with the learned potential PET-MAD, 64 runs (160 atoms): 3,443 to 6,582 s each on 4 vCPUs (AMD EPYC, Intel Xeon).", "r²SCAN relaxation, 127 runs (160 atoms): 231 to 2,718 s each on 16 vCPUs (AMD EPYC, Intel Xeon).", "HSE06 single point, 4 runs (160 atoms): 812 to 946 s each on 16 vCPUs (Intel Xeon)."]}